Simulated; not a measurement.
{"formula": "Y2Cu2O2TeS", "space_group": "P4mm", "property": "relaxed structure and formation energy", "method": {"name": "r²SCAN", "program": "dft", "known_error": "On compounds other than oxides and halides in our tests, it missed measured formation enthalpies by 0.06 eV per atom and volumes by 1.6% on average. Its competing phases and elements may have used any of our builds. Put on one zero, their energies agreed within 0.13 meV per atom in nine of ten, but about one magnetic run in fifty ended in another state."}, "notes": ["A learned potential took the relaxation's first steps, and DFT finished it. No distortion of lower symmetry was looked for, except any that an order of spins or orbitals brings, so the crystal may be unstable against one.", "The values with spin–orbit coupling rest on a further run, with no atom moved. All the others leave it out.", "The hull is built from a list of measured and predicted phases of these elements, in the same method. Most of those were relaxed by a learned potential and then loosely by DFT, which in a few left the potential's cell as it was.", "In our tests the cohesive energies of 22 transition metals missed by 0.4 eV per atom on average, and a compound carries its elements' errors in proportion.", "A label such as Y1 counts that element's sites, in the structure's order.", "Our list of phases has no other structure of this formula, so none was compared.", "r²SCAN puts Cu's and Ag's filled d levels too high, so such a compound's gap is typically 0.6 to 1.1 eV too narrow, and can close.", "With spin–orbit coupling a gap in r²SCAN is usually too narrow, so it needn't be nearer the real one than the gap without."], "structure": {"cell": {"a": 3.901, "c": 8.861}, "sites": [["Y", "1a", 0, 0, 0], ["Y", "1b", 0.5, 0.5, 0.2482], ["Cu", "2c", 0.5, 0, 0.6733], ["O", "2c", 0.5, 0, 0.1242], ["Te", "1a", 0, 0, 0.4635], ["S", "1b", 0.5, 0.5, 0.8219]], "relaxed_in": "r²SCAN", "before_relaxation": {"source": "a calculated one from the Open Quantum Materials Database", "space_group": "P4mm", "cell": {"a": 3.911, "c": 8.832}, "sites": [["Y", "1a", 0, 0, 0], ["Y", "1b", 0.5, 0.5, 0.2518], ["Cu", "2c", 0.5, 0, 0.6724], ["O", "2c", 0.5, 0, 0.126], ["Te", "1a", 0, 0, 0.4635], ["S", "1b", 0.5, 0.5, 0.8237]]}}, "values": {"formation_energy_eV_per_atom": -2.127, "energy_above_hull_meV_per_atom": 98, "cohesive_energy_eV_per_atom": 5.49, "band_gap_eV": 1.48, "gap_is_direct": true, "least_direct_gap_eV": 1.48, "density_g_per_cm3": 6.11, "volume_Å3_per_atom": 16.86, "magnetic_order": "none", "formation_energy_with_spin_orbit_eV_per_atom": -2.124, "band_gap_with_spin_orbit_eV": 1.34, "least_direct_gap_with_spin_orbit_eV": 1.34, "dimensions_of_bonding": 3, "is_polar": true, "nearest_neighbours_Å": {"Y–O": 2.24, "Cu–S": 2.35, "Cu–Te": 2.69}, "neighbours": {"Y1": "4 O at 2.24 Å and 4 S at 3.18 Å", "Y2": "4 O at 2.24 Å and 4 Te at 3.35 Å [YO₄Te₄ square antiprism]", "Cu": "2 S at 2.35 Å (112° apart), 2 Te at 2.69 Å and 4 Cu at 2.76 Å [CuS₂Te₂ tetrahedron, angles 93 to 113°]", "O": "4 Y at 2.24 Å", "Te": "4 Cu at 2.69 Å and 4 Y at 3.35 Å", "S": "4 Cu at 2.35 Å and 4 Y at 3.18 Å"}, "shortest_distances_of_other_pairs_Å": {"Y–Cu": 3.49, "Y–Y": 3.53}, "lowest_mixture_of_other_formulas": [{"formula": "Y2O2S", "space_group": "P-3m1", "share_of_atoms": 0.625, "formation_energy_eV_per_atom": -3.516, "structure_is_from": "the Materials Project"}, {"formula": "Cu7Te4", "space_group": "P-3m1", "share_of_atoms": 0.344, "formation_energy_eV_per_atom": -0.081, "structure_is_from": "OQMD"}, {"formula": "Cu", "share_of_atoms": 0.031}], "energy_above_that_mixture_meV_per_atom": 98}, "notes_on_the_results": {"notes": ["Through its 4 O and 4 S, Y1 shares faces with 4 Y, edges with 4 Y and 4 Cu, and corners with 4 Y and 8 Cu. Through its 4 O and 4 Te, Y2 shares faces with 4 Y, edges with 4 Y and 4 Cu, and corners with 4 Y and 8 Cu. Through its 2 Te and 2 S, Cu shares edges with 4 Y and 4 Cu, and corners with 8 Y and 4 Cu (Cu–Te/S–Cu 93 to 112°).", "The formation energy is relative to hcp Y (ferromagnetic in r²SCAN, unlike the real metal; the moments lower that metal by about 40 meV per Y atom), fcc Cu, O₂ molecules, trigonal Te and orthorhombic S₈.", "No moments survive from a start with parallel spins.", "The band gap is direct, at Γ."]}, "run_times": {"relaxation_and_ground_state": ["The learned potential PET-MAD, first guess at the structure, which DFT may not use (8 atoms): 12 s on 4 vCPUs (AMD EPYC).", "r²SCAN single point, 3 runs (8 atoms): from 8 s (75 k-points) to 12 s (64 k-points, spin-polarised) on 4 vCPUs (AMD EPYC), summing to 31 s.", "r²SCAN relaxation (8 atoms, 64 k-points, 6 steps): 10 s on 4 vCPUs (AMD EPYC).", "r²SCAN single point with band energies, 2 runs (8 atoms, 64 k-points): 8 s (bands at 3 k-points) and 11 s (bands at 63 k-points) on 4 vCPUs (AMD EPYC).", "r²SCAN+SOC single point with band energies (8 atoms, 75 k-points, bands at 10 k-points): 17 s on 4 vCPUs (AMD EPYC).", "r²SCAN+SOC single point with band energies (8 atoms, 75 k-points, with a search for the band edges over many further k-points): 9 s on 16 vCPUs (AMD EPYC).", "Together these used 8.3 vCPU-minutes."]}}